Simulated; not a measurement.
{"formula": "Bi12SiO20", "space_group": "I23", "property": "surface energy and band edges", "of": {"face": "(2 1 1)", "terminations": ["O (out of BiO), with Bi3O at 0.72 Å beneath it as cut", "O, with Bi at 0.22 Å, Bi (out of BiO) at 0.62 Å and BiO2 at 1.26 Å beneath it as cut"]}, "method": {"name": "r²SCAN on a slab", "program": "dft"}, "notes": ["The cut isn't flat, but goes round some atoms.", "The cut breaks 11.9 Bi–O (2.22 to 2.66 Å) bonds per nm², for the two new faces together.", "The slab's two sides differ, so its energy and stress are their means, and any pair of numbers is in the order of the terminations.", "The slab is bare and stoichiometric. A learned potential (PET-OMat) chose its cut.", "The values leave out spin–orbit coupling.", "The remaining notes are on the crystal's structure and ground state.", "With spin–orbit coupling a gap in r²SCAN is usually too narrow, so it needn't be nearer the real one than the gap without."], "caution": "Some of these results are doubtful; see the notes after them.", "values": {"mean_surface_energy_J_per_m2": null, "ionisation_energy_eV": null, "electron_affinity_eV": null}, "structure": {"cell": {"a": 10.147}, "sites": [["Bi", "24f", 0.0162, 0.1759, 0.3178], ["Si", "2a", 0, 0, 0], ["O", "8c", 0.1972, 0.1972, 0.1972], ["O", "8c", 0.4061, 0.4061, 0.4061], ["O", "24f", 0.0136, 0.3667, 0.7503]], "relaxed_in": "r²SCAN", "starting_structure": "a measured one from the Crystallography Open Database", "slab": {"atoms": 165, "thickness_A": 20.7, "surface_cell": {"a": 8.79, "b": 14.35, "gamma": 90.0}}}, "ground_state": {"method": "r²SCAN", "program": "dft", "energy_above_hull_meV_per_atom": 0, "magnetic_order": "none"}, "notes_on_the_results": {"notes": ["As cut, the slab has an electric field inside, from a polar cut or from charge that passes between its sides, and it wasn't relaxed. Another termination of this face needn't have one. Such a field tilts a slab's levels, and makes its energy depend on its thickness. So its figures are unreliable, and none is given as a value.", "The remaining notes are on the crystal's structure and ground state.", "The ground state's band edges weren't searched for again with spin–orbit coupling, so its gap with that may be too wide.", "Without spin–orbit coupling, a wide gap in r²SCAN of an oxide of Bi is typically within about 10% of the measured edge of absorption."], "on_the_method": {"known_error": "None applies, since it gives no value."}}, "run_times": {"this_property": ["The learned potential PET-OMat, first guess at the structure, which DFT may not use (33 atoms): 13 s on 4 vCPUs (AMD EPYC).", "The learned potential PET-OMat, screening and relaxations of candidate slabs, 6 runs: from 13 s (at most 128 atoms) to 10 min (at most 200 atoms, 5 faces) on 16 vCPUs, summing to 29 min.", "r²SCAN relaxation in a fixed cell, 6 runs (cell with vacuum): from 31 s (66 atoms, 4 k-points, 6 steps) to 2.9 min (198 atoms, 2 k-points, 6 steps) on 16 vCPUs (AMD EPYC), summing to 11 min.", "r²SCAN single point, 15 runs: from 19 s (66 atoms, 4 k-points, cell with vacuum) to 16 min (165 atoms, 28 k-points, cell with vacuum) on 16 vCPUs (AMD EPYC), summing to 50 min.", "r²SCAN single point, 4 runs (33 atoms): from 45 s (32 k-points) to 86 s (36 k-points) on 4 vCPUs (AMD EPYC), summing to 4.4 min.", "r²SCAN single point with band energies, 3 runs (cell with vacuum): from 1.9 min (99 atoms, 9 k-points, bands at 13 k-points) to 9.3 min (198 atoms, 4 k-points, bands at 10 k-points) on 16 vCPUs (AMD EPYC), summing to 14 min.", "r²SCAN single point with band energies (33 atoms, 3×3×3 k-mesh, bands at 1 k-point): 13 s on 4 vCPUs (AMD EPYC).", "HSE06 single point with band energies (33 atoms, 3×3×3 k-mesh, bands at 2 k-points): 98 s on 16 vCPUs (AMD EPYC).", "HSE06 single point (66 atoms, 4 k-points, cell with vacuum): 28 min on 16 vCPUs (AMD EPYC).", "HSE06 single point, 2 runs (cell with vacuum): 69 min (132 atoms, 2 k-points) and 76 min (99 atoms, 4 k-points) on 32 vCPUs.", "Together these used 113 vCPU-hours.", "These runs were for 5 cuts of its faces together."]}}